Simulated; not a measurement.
{"what": "Modifying a surface, as before an etch: added HF, on diamond(111), with one H on each top C atom", "coverage": "4 HF molecules in the cell, which is 4.6 per nm², or 1/4 for each (1×1) cell of the unreconstructed face", "series": "The coverage changes, through 1, 2, 3, 4 and 6 in the cell.", "method": "Plane-wave PAW DFT in our DFT code, with a smooth cutoff centred on 570 eV, a Γ-centred 3×3 mesh, a dipole correction, and Gaussian smearing of 0.02 eV, extrapolated to zero. Slabs and gases were relaxed in r²SCAN+rVV10. RPBE, rev-vdW-DF2 and HSE06 are single points on the r²SCAN+rVV10 structures and lattice, and of those only rev-vdW-DF2 has dispersion. The cell keeps the untreated lattice, so a modified layer can be strained. Energies have no zero-point, thermal or spin–orbit terms, and none is a barrier. Each slab's energy had a search for lower electronic states, spin-polarised ones included (a lighter one in HSE06). Each gas is the lowest of a few shapes, in each functional's own lowest spin, which needn't be the measured ground state.", "starting_surface": "C₉₆H₃₂, over 87.7 Å². The slab was cut from the bulk crystal, with 3 bilayers and an H-capped back. The lowest bilayer and its H are held.", "search": "Basin hopping with short anneals, on the learned potentials PET-MAD-XS and PET-MAD-S (1.6), which have no spin, tried 11,735 structures, with the added atoms on the surface, in its bonds and beneath it. From the lowest, 400 more were tried on another learned potential. The lowest structures at a neighbouring coverage (after a further search) and with other added elements were also tried here, first on a learned potential. The structure shown was missed by this coverage's own search, and found by a further search from a neighbouring coverage's lowest. The surface's own atoms could move, but none was added or lost. A structure didn't count if a molecule had come off (but for a hydride that hydrogen bonds hold), if two like added atoms had bonded, if one lay among the held atoms, or if it stood over 6 Å above the starting top. DFT calculated 24 of them and relaxed 14, with PET-MAD-S choosing the optimiser's steps. The lowest in this cell needn't be the real surface's form, nor one that it can reach.", "known_errors": "This kind's check against measurements passed for structures, and missed for energies and levels. In r²SCAN+rVV10, 25 bond lengths of adatoms on metals, Si and Ge were off by a mean 1.3% (0.03 Å), and the commonest site was right in all 30 layers, though for I on Ni(100) the lowest structure was a rebuilt one, and not the measured overlayer. It overbound H, O, Cl and I on metals by a mean 12% of the bond to the free atom (0.41 eV in 14 cases, against a mark of 8%), and by 28% in the four with a halogen. On those 14, rev-vdW-DF2 erred by 12% and RPBE by 5%. They take the lowest calculated coverage, which can be below the measured one. In r²SCAN+rVV10, eight changes of a work function, ionisation energy or electron affinity were off by a mean 38% (0.51 eV, against a mark of 25%), and 11 of 12 measured signs were right. The largest error was 87% (2.6 eV), for O on diamond, where the search found a rebuilt layer that the real surface needn't have. No binding energy was checked on a semiconductor. Against nine measured enthalpies of reactions among main-group gases, the bare electronic energies were off by a mean 2% (0.16 eV) in r²SCAN+rVV10, 8% in RPBE, 5% in rev-vdW-DF2 and 2% in HSE06. Against four of tungsten's fluorides, which also lack spin–orbit coupling, r²SCAN+rVV10 overbound by a mean 7% (0.9 eV). Removal energies haven't been checked against measurements, and aren't etch rates. They can jump by several eV between coverages, with how well the hole heals. Of about 1,600 whose remaining atoms another calculation also reached, a fifth were over 10% lower with the rest in its lowest known form. RPBE's removal energies can be far below the others'. In one test each on Si, TiN and HfO₂, relaxing the slabs in RPBE at its own volume raised them by 1, 5 and 19% (up to 0.65 eV), which closed under a fifth of that difference. A second search, twice as hard and from another seed, ended over 0.05 eV a cell above or below the first in 3 of 78 plain overlayers, and in 33 of 76 rebuilt layers. Those 33 differed by a median 3% of the mean reaction energy (0.04 eV), and four by over 10%. On the same structures and one k-point, VASP differed from our DFT code by a mean 0.7% in both 173 reaction energies (0.01 eV) and 100 removal energies (0.03 eV). Lower structures can still have been missed. A rebuilt layer's shift of levels depends on the structure that its search ended in, which all the methods share. In 76 such layers a second search moved it by a mean 22% (0.24 eV) in r²SCAN+rVV10, and by up to 2 eV, with a change of sign. It moved 78 plain overlayers' shifts by a mean 4%, and seven of those by 0.05 to 0.5 eV.", "lowest_structure_in_r²SCAN+rVV10": "Back bonds broken in the cell: 1. Added atoms that lie beneath a neighbour, other than H on N, O or a halogen: 0. Still whole: 3 of the 4 HF. A whole HF that only dispersion holds didn't count, and would probably be lower.", "reaction_energies_eV (negative is downhill)": [{"reaction": "HF(g) → HF(surface, split or whole)", "mean_from_the_starting_surface": {"r²SCAN+rVV10": 0.31, "RPBE": 0.58, "rev-vdW-DF2": 0.35, "HSE06": 0.49}, "methods_on_its_sign": "they agree", "mean_from_3_to_4_in_the_cell": {"r²SCAN+rVV10": -0.49, "RPBE": -0.25, "rev-vdW-DF2": -0.45, "HSE06": -0.36}}], "taking_off_an_atom": {"about": "The energy to take one atom of the surface into the gas, alone or with ligands from within 5 Å. PET-MAD-S ranked up to 12 unlike atoms that have enough within that reach, mostly with only their own and the nearest others, and DFT relaxed what the easiest of those left behind. That had no further search, so each value is an upper bound on its reaction's energy in this cell. A lone atom was taken from a modified site. Bonds and moves are net changes, since a like atom can drop into the hole. Only these products were tried.", "from_the_starting_surface": [{"leaves_as": "CH(g)", "its_unpaired_electrons_in_r²SCAN+rVV10": 1, "energy_eV": {"r²SCAN+rVV10": 11.48, "RPBE": 10.68, "rev-vdW-DF2": 11.51, "HSE06": 11.79}, "methods_on_the_sign": "they agree", "bonds_cut": {"C–C": 3}, "its_ligands": "It had 1 of its 1 ligand already.", "atoms_tried": 2, "largest_move_of_the_rest_Å": 0.11}], "gave_no_value": ["CF", "CF₂", "CF₄"]}, "the_modified_layer": {"about": "All in r²SCAN+rVV10, as means over each group. For the surface's own atoms, two numbers are the values before and after the modification. Bonds are judged by distance. A back bond joins two of the starting surface's atoms, other than H and terminal groups, and counts as broken once it's 25% longer or another atom has gone into it. ICOHP (more negative for a stronger covalent bond, and not a bond energy) and the bond order ICOBI come from our DFT code's own, still provisional projection, and compare only between bonds of the same elements. Bader's charges are left out where their basins are in doubt. Löwdin's depend on the projection, and show only trends.", "added_atoms": [{"atoms": "3 F, bonded to 1 H", "height_over_those_Å": 0.12, "Bader_charge_e": -0.78, "Löwdin_charge_e": -0.46, "F–H": {"length_Å": 0.957, "ICOHP_eV": -8.98, "ICOBI": 0.62}}, {"atoms": "1 F, bonded to 1 C", "height_over_those_Å": 1.54, "Bader_charge_e": -0.65, "Löwdin_charge_e": -0.34, "F–C": {"length_Å": 1.543, "ICOHP_eV": -7.4, "ICOBI": 0.66}}, {"atoms": "3 H, bonded to 1 F", "height_over_those_Å": -0.12, "Bader_charge_e": 0.75, "Löwdin_charge_e": 0.48, "H–F": {"length_Å": 0.957, "ICOHP_eV": -8.98, "ICOBI": 0.62}}, {"atoms": "1 H, bonded to 1 C", "height_over_those_Å": 1.05, "Bader_charge_e": -0.04, "Löwdin_charge_e": 0.16, "H–C": {"length_Å": 1.048, "ICOHP_eV": -10.2, "ICOBI": 0.83}}], "lowest_and_highest_added_atom_over_the_starting_top_Å": [-2.21, 2.4], "mean_distance_to_the_nearest_like_added_atom_Å": {"H": 2.64, "F": 2.47}, "the_surface's_atoms": [{"atoms": "1 C, bonded to 1 F of the added atoms", "rise_Å": 0.99, "Bader_charge_e": [0.02, 0.28], "change_of_Löwdin_charge_e": 0.23, "back_bonds_an_atom": {"before": 4.0, "kept": 3.0, "broken": 1.0}, "kept_back_bonds": {"to": "C", "length_Å": [1.532, 1.572], "ICOHP_eV": [-10.78, -10.54], "ICOBI": [0.967, 0.97]}}, {"atoms": "1 C, bonded to 1 H of the added atoms", "rise_Å": -0.12, "Bader_charge_e": [0.0, 0.03], "change_of_Löwdin_charge_e": -0.12, "back_bonds_an_atom": {"before": 4.0, "kept": 3.0, "broken": 1.0}, "kept_back_bonds": {"to": "C", "length_Å": [1.54, 1.511], "ICOHP_eV": [-10.67, -11.14], "ICOBI": [0.948, 0.959]}}], "broken_back_bonds_in_the_cell": 1, "held_by_hydrogen_bonds_alone": {"HF": 3}}, "levels_eV": {"about": "The edges are the highest filled and lowest empty levels on the mesh, from the vacuum over the top face. The whole slab's are often states of its untreated back, so the upper half's take only levels with a third or more of their weight above about the starting slab's middle, and can jump by 1 eV or more as a level crosses that share. They are a thin slab's, which may be surface states, and aren't the bulk's ionisation energy or electron affinity.", "edges": {"r²SCAN+rVV10": {"before": {"whole_slab": [-3.81, -0.7], "upper_half": [-3.81, -0.7]}, "after": {"whole_slab": [-4.86, -1.62], "upper_half": [-4.86, -1.06]}}, "HSE06": {"before": {"whole_slab": [-4.24, -0.72], "upper_half": [-4.24, -0.72]}, "after": {"whole_slab": [-5.32, -1.68], "upper_half": [-5.32, -0.99]}}}, "rise_of_the_vacuum_level_over_the_held_atoms'_potential": {"r²SCAN+rVV10": 1.01, "RPBE": 0.99, "rev-vdW-DF2": 0.97, "HSE06": 1.04}}, "other_structures": {"others_that_r²SCAN+rVV10_relaxed_to_within_0.01_to_0.2_eV_a_cell": 2, "some_with_other_sites_or_bonds (which needn't be the next lowest)": [{"r²SCAN+rVV10_energy_above_this_one_eV_a_cell": 2.53, "added_atoms": "3 H bonded to 1 C; 2 F bonded to 1 C; 2 F bonded to 1 H; 1 H bonded to 1 F. Broken bonds of the surface's own: 3."}]}, "structure": {"about": "Relaxed in r²SCAN+rVV10, in Cartesian Å, and without its 32 deepest atoms.", "cell": [[10.062, 0.0, 0.0], [-5.031, 8.714, 0.0], [0.0, 0.0, 26.0]], "added": ["H 0.79 1.46 11.21", "F 0.90 2.41 11.20", "F -4.45 8.68 11.13", "H -0.52 3.19 11.08", "F -1.36 3.59 10.88", "H 4.87 8.40 10.57", "F 3.74 7.97 9.75", "H 3.77 7.99 6.59"], "others": ["H 8.80 1.24 8.92", "H 2.08 7.01 8.92", "H 5.47 7.00 8.92", "H 3.77 5.06 8.83", "H 6.27 0.74 8.83", "H 1.29 0.74 8.82", "H -1.26 5.08 8.81", "H 5.04 2.91 8.81", "H 2.51 2.91 8.81", "H 3.77 0.72 8.81", "H -2.49 7.27 8.81", "H 6.30 5.05 8.81", "H 1.25 5.05 8.80", "H -0.03 7.27 8.80", "H 7.53 2.93 8.80", "H 0.02 2.93 8.80", "C 3.77 7.99 8.20", "C 8.80 0.82 7.91", "C 5.11 7.22 7.91", "C 2.44 7.22 7.91", "C 3.77 5.07 7.72", "C 6.28 0.73 7.72", "C 1.27 0.73 7.72", "C -1.26 5.08 7.71", "C 7.54 2.91 7.70", "C 2.51 2.90 7.70", "C 5.03 2.90 7.70", "C 6.29 5.07 7.70", "C -2.51 7.26 7.70", "C 3.77 0.73 7.70", "C 1.26 5.07 7.70", "C -0.01 7.26 7.70", "C 0.01 2.91 7.70", "C 5.02 5.81 7.25", "C 7.55 1.44 7.25", "C 2.53 5.81 7.25", "C -3.78 7.99 7.25", "C 1.27 7.99 7.25", "C 0.00 1.44 7.24", "C 3.77 3.63 7.22", "C 5.03 1.45 7.22", "C -2.51 5.81 7.22", "C 2.52 1.45 7.22", "C 0.00 5.81 7.22", "C -1.26 3.63 7.21", "C -1.26 7.99 7.21", "C 6.29 3.63 7.21", "C 1.26 3.63 7.21", "C 7.56 1.44 5.68", "C 5.03 5.82 5.68", "C 2.52 5.82 5.68", "C 1.27 7.98 5.68", "C -3.79 7.98 5.68", "C -0.01 1.44 5.68", "C 3.77 3.63 5.67", "C 5.03 1.45 5.67", "C 2.51 1.45 5.67", "C -2.52 5.81 5.67", "C 0.00 5.81 5.67", "C -1.26 3.63 5.67", "C 6.29 3.63 5.67", "C -1.26 7.99 5.67", "C 1.26 3.63 5.67", "C 3.77 7.99 5.55", "C 6.29 6.54 5.16", "C 1.26 6.54 5.16", "C 8.80 2.18 5.16", "C 6.29 2.18 5.16", "C 0.00 8.71 5.16", "C 5.03 4.36 5.16", "C -2.52 8.71 5.16", "C 2.52 4.36 5.16", "C 1.25 2.18 5.16", "C 3.77 2.18 5.16", "C -1.26 6.54 5.16", "C 7.55 4.36 5.16", "C 0.00 4.36 5.16", "C 3.77 6.53 5.14", "C 7.54 0.00 5.14", "C 0.00 0.00 5.14", "C -1.26 6.54 3.61", "C 2.52 0.00 3.61", "C 1.26 2.18 3.61", "C 0.00 4.36 3.61", "C 1.26 6.54 3.61", "C 5.03 0.00 3.61", "C 3.77 2.18 3.61", "C 2.52 4.36 3.61", "C 3.77 6.54 3.61", "C 7.55 0.00 3.61", "C 6.29 2.18 3.61", "C 5.03 4.36 3.61", "C 6.29 6.54 3.61", "C 0.00 0.00 3.61", "C -1.26 2.18 3.61", "C -2.52 4.36 3.61"]}, "beyond_DFT": {"method": "The RPA is exact exchange and the random-phase approximation's correlation on PBEsol's orbitals, in our DFT code, as single points without spin on the r²SCAN+rVV10 structures, and rSE adds renormalised single excitations. The slabs have one shifted k-point, or 2×2 where that needed a large correction, and 10 Å or more of vacuum, and the response a cutoff of 200 eV, with our DFT code's own corrections for the mesh and that cutoff. A 2×2 mesh moved three such energies by at most 2%, and six with large corrections by 1 to 22% (about 0.02 eV at most). 400 eV moved three on Si(100) by about 1%. These values haven't been checked against measurements.", "k_mesh": "1×1", "reaction": "HF(g) → HF(surface, split or whole)", "mean_from_the_starting_surface_eV": {"RPA": 0.46, "RPA+rSE": 0.3}}, "run_times": ["r²SCAN+rVV10 relaxation of the starting surface in our DFT code, with other functionals' single points (128 atoms): 671 s on 16 vCPUs (AMD EPYC 9755).", "r²SCAN+rVV10 relaxations of a gas in our DFT code, with other functionals' single points, 2 runs (2 atoms): 1,543 to 1,851 s each on 8 vCPUs (AMD EPYC).", "relaxations with the treatment undone, on the learned potential PET-MAD-S (1.6): 40 s on 16 vCPUs (AMD EPYC 9755).", "r²SCAN+rVV10 relaxations of the surfaces that products leave behind, in our DFT code, with other functionals' single points, 2 runs (126 to 134 atoms): 2,699 to 3,069 s each on 16 vCPUs (AMD EPYC 9755, Intel Xeon 6975P-C).", "HSE06 single points in our DFT code, from r²SCAN+rVV10's states, 2 runs (128 to 136 atoms): 34 to 67 s each on one H100.", "a look for atoms to remove, on the learned potential PET-MAD-S (1.6), 2 runs: 103 to 130 s each on 16 vCPUs (AMD EPYC 9755, Intel Xeon 6975P-C).", "basin hopping on the learned potentials PET-MAD-XS and PET-MAD-S (1.6), 5 runs (136 atoms): 1,931 to 3,281 s each on 16 vCPUs (AMD EPYC, Intel Xeon).", "random changes to structures, with no calculation, 2 runs: 17 to 19 s each on 4 vCPUs (AMD EPYC, Intel Xeon).", "relaxations with a learned potential, and not DFT, 6 runs (136 atoms): 2 to 70 s each on one shared H100.", "r²SCAN+rVV10 relaxations of a coverage's candidates in our DFT code, with other functionals' single points, 2 runs (136 atoms): 1,388 to 2,944 s each on 16 vCPUs (Intel Xeon 6975P-C).", "the RPA on PBEsol's orbitals, in our DFT code, 2 runs (128 to 136 atoms): 25 to 27 s each on one H100.", "the RPA on PBEsol's orbitals, in our DFT code (2 atoms): 10 s on one H200."]}